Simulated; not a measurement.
{"formula": "CsCuO2", "space_group": "Cmcm", "property": "large polarons", "method": {"name": "r²SCAN, by Fröhlich's model and Feynman's solution of it, from the band masses, the Born charges and the vibrations at Γ", "program": "dft", "known_error": "In our tests on six simple semiconductors and halides, the electrons' coupling lay within 20% of the value that follows from measurements in five (listed by Devreese, arXiv:cond-mat/0004497) and was half of it in CuCl (whose measured phonon we took from memory), and holes, edges of d or f bands and compounds of Pb, Bi or Po weren't tested."}, "notes": ["Masses are in electron masses, at the polar phonons' energy from each band edge, and α is the Fröhlich coupling. The model leaves out short-range forces, which can trap a carrier whatever its α.", "Here k is in the reciprocal vectors of the cell that is given.", "The remaining notes are on the crystal's structure and ground state.", "In our tests on oxides and fluorides of Cu or Ag that is beyond divalent, the gap in r²SCAN was typically 45 to 65% narrower than HSE06's, which may itself be too wide."], "caution": "Some of these results are doubtful; see the notes after them.", "values": {"electron_frohlich_coupling": 7.45, "electron_polaron_binding_meV": null, "electron_polaron_mass_m_e": null, "hole_frohlich_coupling": null, "hole_polaron_binding_meV": null, "hole_polaron_mass_m_e": null, "mean_longitudinal_polar_phonon_meV": 24}, "structure": {"cell": {"a": 5.32, "b": 12.168, "c": 5.418}, "sites": [["Cs", "4c", 0, 0.1847, 0.25], ["Cu", "4c", 0, 0.4983, 0.25], ["O", "8f", 0, 0.4002, -0.0032]], "relaxed_in": "r²SCAN", "starting_structure": "a measured one from the Crystallography Open Database"}, "ground_state": {"method": "r²SCAN", "program": "dft", "energy_above_hull_meV_per_atom": 0, "magnetic_order": "none"}, "notes_on_the_results": {"notes": ["ε∞ is 3.65 and ε₀ is 6.88, and 1/ε∞ − 1/ε₀, as a mean over directions, is 0.134. The longitudinal polar modes that screen most lie between 8 and 87 meV. One mean stands for them only roughly.", "Electrons, at a point near k = (0.03, 0.08, 0.47): the conductivity mass is 2.6, and α uses ⟨√m⟩² = 4.2, over 2 bands. Summed over the polar modes, α is 7.45, and with a mean phonon of 23 meV the length √(ħ/2mω) is 6.3 Å. The polaron is bound by 205 meV, and its mass is 240. With the band's anisotropy, the coupling is taken to add to the polaron's mass as α = 9.62 would in a round band. The bands' mixing, which is left out, would make the polaron heavier. By direction and band, the masses run from about 0.42 to 28 or more, so one mass stands for them only roughly. The polaron's binding and mass count as no value, since so strongly coupled a carrier may well trap itself and hop, which a large polaron's model doesn't describe.", "Holes, at a point near k = (0.47, 0, 0): the conductivity mass is 2.4, and α uses ⟨√m⟩² = 3.5. Summed over the polar modes, α is 6.82, and with a mean phonon of 23 meV the length √(ħ/2mω) is 6.9 Å. The polaron is bound by 182 meV, and its mass is 190. With the band's anisotropy, the coupling is taken to add to the polaron's mass as α = 9.36 would in a round band. By direction and band, the masses run from about 0.98 to 18 or more, so one mass stands for them only roughly. The polaron's binding and mass are unsure, since so strongly coupled a carrier may well trap itself and hop, which a large polaron's model doesn't describe. None of these numbers for the holes counts as a value, since in r²SCAN another valley at a point near k = (0, 0, 0.02), or a flat stretch of the band, lies within 0.05 eV of their edge, and the model leaves that out.", "With so narrow a calculated gap, ε∞ and a light band's mass can be far off, and the polarons' values with them."]}, "run_times": {"this_property": ["r²SCAN DFPT Γ-point phonons, permittivity and Born charges with their ground state (8 atoms, 96 k-points, further k-points of its own for the field's response): 18 s on 16 vCPUs (AMD EPYC).", "r²SCAN single point with band energies (8 atoms, 75 k-points, bands at 393 k-points): 8 s on 16 vCPUs (AMD EPYC).", "r²SCAN single point with band energies, 4 runs (8 atoms, 75 k-points): from 5 s (bands at 4 k-points) to 12 s (bands at 98 k-points) on 4 vCPUs (AMD EPYC), summing to 30 s.", "Together these used 8.9 vCPU-minutes."]}}